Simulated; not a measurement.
{"material": "amorphous Ga₃₆In₃₃Sn₃₁ oxide", "nominal_atomic_percent": {"Ga": 13.56, "In": 12.43, "O": 62.34, "Sn": 11.68}, "how_its_cells_were_made": "The learned potential PET-MAD-S 1.6 cooled 6 melts of about 100 atoms (starting temperature 3600 to 3900 K) at 80 to 86 K/ps, with its pressure corrected to DFT's, to 45% of their starting temperature, and then to 300 K in a few ps. VASP, in r²SCAN+rVV10 without spin, then relaxed each glass's atoms and volume at 0 K. Springs kept the hot anions from pairing. So fast a quench leaves more disorder than a real glass has, and the composition may really crystallise or unmix.", "cell": "Number 4 of 6. One cell's values scatter about the glass's.", "atoms_in_the_cell": {"Ga": 13, "In": 13, "O": 63, "Sn": 12}, "structure": {"method": "A learned potential's quench, last relaxed in r²SCAN+rVV10 by our DFT code.", "cubic_cell_side_angstrom": 10.862, "positions_angstrom": {"Ga": [[5.73, 5.02, 7.32], [6.1, 9.11, 4.25], [8.04, 2.79, 8.86], [2.54, 9.15, 3.66], [0.33, 2.26, 8.76], [4.41, 8.93, 6.72], [3.38, 10.33, 9.08], [6.45, 2.33, 0.46], [6.47, 4.72, 4.09], [9.38, 3.45, 5.07], [4.25, 7.16, 8.99], [6.49, 5.72, 0.88], [5.07, 2.36, 8.15]], "In": [[0.71, 4.4, 2.65], [3.61, 6.96, 1.44], [0.19, 7.6, 1.82], [1.01, 10.6, 0.76], [7.29, 1.63, 3.44], [10.04, 9.81, 4.17], [8.51, 6.71, 3.62], [3.8, 6.46, 5.0], [4.29, 0.74, 5.27], [1.13, 0.01, 7.01], [7.53, 7.4, 9.38], [4.67, 10.61, 1.94], [8.56, 8.19, 6.62]], "O": [[8.64, 10.86, 3.1], [5.09, 6.76, 0.1], [2.35, 3.2, 2.84], [7.53, 9.19, 8.14], [0.66, 0.15, 5.01], [7.97, 6.06, 10.83], [0.81, 9.37, 2.78], [4.33, 8.53, 4.6], [10.79, 6.15, 9.84], [9.7, 3.43, 8.55], [3.15, 10.76, 0.06], [6.22, 9.05, 2.33], [3.8, 7.22, 7.02], [5.65, 1.5, 6.65], [1.99, 7.53, 4.42], [3.01, 0.14, 3.54], [4.59, 9.03, 8.74], [9.13, 8.27, 2.33], [0.7, 6.76, 7.36], [6.67, 0.71, 1.34], [6.77, 5.96, 2.71], [4.21, 1.8, 1.49], [5.76, 0.23, 3.89], [9.64, 0.25, 0.3], [5.96, 9.82, 6.1], [3.11, 3.95, 0.19], [10.62, 6.06, 3.39], [5.66, 3.13, 3.65], [9.99, 8.67, 8.51], [8.17, 2.04, 5.41], [1.63, 6.06, 1.38], [8.91, 10.21, 5.98], [3.36, 8.87, 2.0], [8.15, 2.66, 10.68], [3.17, 10.31, 6.48], [0.08, 3.04, 4.17], [2.57, 6.78, 9.73], [5.53, 5.36, 5.54], [0.03, 3.89, 0.74], [1.31, 4.15, 8.59], [10.41, 4.74, 6.13], [10.04, 7.86, 5.16], [5.8, 3.98, 1.04], [1.19, 1.73, 10.34], [5.27, 2.04, 9.94], [10.44, 0.56, 8.41], [1.77, 9.61, 8.58], [4.01, 5.56, 2.97], [7.79, 0.98, 8.46], [8.65, 2.87, 2.5], [2.92, 2.3, 5.27], [0.64, 8.68, 0.1], [7.35, 7.9, 4.87], [2.17, 5.1, 5.46], [0.5, 1.24, 2.12], [3.37, 1.3, 8.56], [5.84, 6.38, 8.5], [7.92, 9.19, 10.6], [8.22, 4.81, 4.63], [1.04, 2.14, 7.06], [6.64, 3.59, 8.05], [4.11, 3.91, 7.61], [8.51, 6.34, 7.74]], "Sn": [[7.93, 9.82, 1.57], [3.24, 1.97, 10.55], [0.87, 7.9, 9.1], [1.52, 1.61, 3.87], [0.58, 6.43, 5.36], [2.33, 3.59, 6.73], [9.79, 2.18, 1.08], [4.2, 3.66, 2.29], [10.2, 5.33, 8.05], [9.0, 10.28, 9.24], [1.5, 5.0, 10.45], [7.36, 0.41, 6.57]]}}, "density": {"method": "The volume that VASP's r²SCAN+rVV10 gave after the learned potential's quench.", "known_error": "It was 4% from the measured density (root mean square) in 45 oxide glasses and dense films.", "g_per_cm3": 6.26}, "thermal_conductivity": {"method": "Calculated by the harmonic theory of Allen and Feldman, in r²SCAN+rVV10 without spin, by our plane-wave PAW DFT code. That relaxed the cell's atoms again at its volume, to 0.003 eV/Å, and found its force constants by perturbation theory, at 500 eV and Γ. They were interpolated to 4×4×4 wavevectors, with the long-ranged forces of the Born charges. A mode's diffusivity sums its couplings to the others by the heat flux, and we gave that sum's delta function a Gaussian's standard deviation of 1 meV, which is four spacings of the lower half of the modes. The modes have Bose–Einstein statistics, and the structure is frozen at every temperature. Anharmonicity, the long free paths of sound waves, any electrons' heat and a film's interfaces are left out.", "known_error": "It usually reads low, and it failed its check on films. For about 55 bulk oxide glasses at room temperature, it gave a median 0.8 of the measured value, and 0.65 to 1.1 for eight in ten. About a quarter of those were measured as diffusivities, which we multiplied by our own heat capacities. For 19 oxide and nitride films the median was 0.8 too, but that range was 0.5 to 1.6, and it predicted the changes between one laboratory's films no better than assuming none. In–Zn and In–Ga–Zn oxides read 0.45 to 0.75, and no oxide of Hf or Zr could be checked. Other temperatures are nearly unchecked, and the cold values can be much lower still, as Si₃N₄'s was at 100 K.", "at_300_k_w_per_m_k": 0.81, "along_x_y_and_z_at_300_k_w_per_m_k": [0.791, 0.821, 0.817], "by_temperature_w_per_m_k": {"100 K": 0.45, "150 K": 0.594, "200 K": 0.693, "250 K": 0.761, "300 K": 0.81, "400 K": 0.869, "500 K": 0.902, "600 K": 0.921}}, "dielectric_response": {"method": "Perturbation theory in r²SCAN+rVV10 by our DFT code, on a shifted 2×2×2 mesh, with the ions' part from the harmonic modes at Γ. One soft mode can dominate that part in a cell.", "known_error": "These weren't themselves checked against measurements. In 356 oxide cells both constants were a median 2% above those of a method in VASP, whose static constant erred by about 25% against measured oxides. That one was 1.6 to 1.8 times too high for five of nine films with much La or Zr, and only 0.4 to 0.6 of the four highest measured constants, those of Nb₂O₅, SrTa₂O₆, LaLuO₃ and a bismuth borate.", "electronic_dielectric_constant": 4.11, "static_dielectric_constant": 16.5, "mean_born_charges_e": {"Ga": 3.0, "In": 3.28, "O": -2.07, "Sn": 4.07}}, "run_times": ["r²SCAN+rVV10 relaxation, perturbation theory with a field and Allen–Feldman sums in our DFT code (101 atoms): 679 s on 16 vCPUs (AMD EPYC)."]}